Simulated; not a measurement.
{"formula": "NbV3O10", "space_group": "P-4m2", "property": "piezoelectric response", "method": {"name": "r²SCAN+rVV10, from the Berry phases and stresses of strained cells, the Born charges and the vibrations at Γ, at 0 K, with the response to a field in r²SCAN", "program": "dft", "known_error": "In our tests of r²SCAN on three crystals like wurtzite, d₃₃ was 2 to 20% from the measured one, and a soft crystal's coefficients, or those whose electrons' and atoms' parts largely cancel, can be much further off."}, "notes": ["The remaining notes are on the crystal's structure and ground state.", "The gap in r²SCAN+rVV10 is typically 20 to 30% too narrow, by our tests."], "values": {"largest_longitudinal_e_C_per_m2": null, "largest_longitudinal_d_pC_per_N": null, "largest_shear_d_pC_per_N": null, "size_of_hydrostatic_d_pC_per_N": null, "largest_longitudinal_g_mV_m_per_N": null, "largest_thickness_coupling_k2_percent": null, "largest_shear_thickness_coupling_k2_percent": null, "largest_clamped_film_e31f_C_per_m2": null, "largest_harvesting_figure_GPa": null, "e_C_per_m2": null, "d_pC_per_N": null}, "structure": {"cell": {"a": 6.606, "c": 4.111}, "sites": [["Nb", "1a", 0, 0, 0], ["V", "1b", 0.5, 0.5, 0], ["V", "2g", 0, 0.5, 0.1527], ["O", "2g", 0, 0.5, 0.7663], ["O", "4j", 0.2278, 0, 0.7417], ["O", "4k", 0.2836, 0.5, 0.2299]], "relaxed_in": "r²SCAN+rVV10", "starting_structure": "a calculated one from the Materials Project"}, "ground_state": {"method": "r²SCAN+rVV10", "program": "dft", "energy_above_hull_meV_per_atom": 98, "magnetic_order": "none"}, "notes_on_the_results": {"notes": ["No reliable coefficients were found. A vibration at Γ is imaginary, at 50i cm⁻¹, so in r²SCAN+rVV10 the crystal would distort, unless zero-point motion or heat holds it. The response to a strain is given only at a minimum. That vibration's kinetic energy is 100% O. Moving the atoms along the vibration at 50i cm⁻¹ would lower the space group to P-4."]}, "run_times": {"this_property": ["r²SCAN+rVV10 finite-difference Γ-point phonons with their ground state (14 atoms, 80 k-points): 55 s on 16 vCPUs (AMD EPYC).", "r²SCAN DFPT permittivity and Born charges with their ground state (14 atoms, 80 k-points, further k-points of its own for the field's response): 22 s on 16 vCPUs (AMD EPYC).", "Together these used 21 vCPU-minutes."]}}